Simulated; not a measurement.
{"formula": "C10H7Br2NO3S", "space_group": "P-1", "property": "electric field gradients and quadrupole couplings", "method": {"name": "r²SCAN+rVV10", "program": "dft", "known_error": "In our tests on 74 crystals, 83 quadrupole couplings of various elements lay typically 10% from the measured ones, and within 25% four times in five, though small ones can be far off."}, "notes": ["The gradients are for atoms at rest. Vzz is the tensor's principal value of largest size. A coupling is the size of eQVzz/h, for the isotope's tabulated quadrupole moment Q (Stone, IAEA, INDC(NDS)-0833, 2021). A site's number counts its element's sites in the structure's order.", "Our tests had no ²H, and no ¹⁴N in a molecule. Where water or a CH₃, NH₃ or NH₄ group turns, a measured coupling is an average, and can be far smaller.", "The remaining notes are on the crystal's structure and ground state.", "In a crystal of molecules, the gap in r²SCAN+rVV10 was typically 35 to 45% narrower than by G₀W₀ in our tests."], "caution": "Some of these results are doubtful; see the notes after them.", "structure": {"cell": {"a": 4.724, "b": 7.22, "c": 18.086, "alpha": 88.13, "beta": 89.3, "gamma": 72.58}, "sites": [["C", "2i", 0.0149, 0.4218, 0.3161], ["C", "2i", 0.0972, 0.72, 0.707], ["C", "2i", 0.1511, 0.7951, 0.7777], ["C", "2i", 0.1612, 0.2517, 1.0035], ["C", "2i", 0.1964, 0.7373, 0.5811], ["C", "2i", 0.2165, 0.8103, 0.649], ["C", "2i", 0.2377, 0.0818, 0.8831], ["C", "2i", 0.3079, 0.2376, 0.9277], ["C", "2i", 0.3431, 0.9528, 0.6803], ["C", "2i", 0.396, 0.0504, 0.8103], ["H", "2i", -0.0005, 0.1138, 0.8732], ["H", "2i", 0.0807, 0.6984, 0.0006], ["H", "2i", 0.2206, 0.1106, 0.0327], ["H", "2i", 0.2255, 0.3527, 0.0385], ["H", "2i", 0.2355, 0.3775, 0.8974], ["H", "2i", 0.2998, 0.942, 0.9137], ["H", "2i", 0.4516, 0.7972, 0.0663], ["O", "2i", 0.0975, 0.7465, 0.8394], ["O", "2i", 0.4057, 0.8826, 0.2071], ["O", "2i", 0.4522, 0.0653, 0.6493], ["N", "2i", 0.3023, 0.9358, 0.759], ["S", "2i", 0.0274, 0.556, 0.5895], ["Br", "2i", 0.1852, 0.5853, 0.263], ["Br", "2i", 0.3324, 0.8003, 0.4899]], "relaxed_in": "r²SCAN+rVV10", "starting_structure": "a measured one from the Crystallography Open Database"}, "values": {"sites": {"C1": {"Vzz_1e21_V_per_m2": 1.99, "asymmetry": 0.59}, "C2": {"Vzz_1e21_V_per_m2": 1.14, "asymmetry": 0.39}, "C3": {"Vzz_1e21_V_per_m2": 3.03, "asymmetry": 0.97}, "C4": {"Vzz_1e21_V_per_m2": 0.5, "asymmetry": 0.26}, "C5": {"Vzz_1e21_V_per_m2": 1.99, "asymmetry": 0.57}, "C6": {"Vzz_1e21_V_per_m2": 1.11, "asymmetry": 0.52}, "C7": {"Vzz_1e21_V_per_m2": 1.09, "asymmetry": 0.22}, "C8": {"Vzz_1e21_V_per_m2": 0.84, "asymmetry": 0.74}, "C9": {"Vzz_1e21_V_per_m2": 3.0, "asymmetry": 0.95}, "C10": {"Vzz_1e21_V_per_m2": -3.9, "asymmetry": 0.99}, "H1": {"Vzz_1e21_V_per_m2": 2.65, "asymmetry": 0.05, "isotope": "2H", "quadrupole_coupling_size_MHz": 0.183, "highest_NQR_line_MHz": 0.14}, "H2": {"Vzz_1e21_V_per_m2": 2.82, "asymmetry": 0.02, "isotope": "2H", "quadrupole_coupling_size_MHz": 0.195, "highest_NQR_line_MHz": 0.147}, "H3": {"Vzz_1e21_V_per_m2": 2.82, "asymmetry": 0.02, "isotope": "2H", "quadrupole_coupling_size_MHz": 0.195, "highest_NQR_line_MHz": 0.147}, "H4": {"Vzz_1e21_V_per_m2": 2.83, "asymmetry": 0.01, "isotope": "2H", "quadrupole_coupling_size_MHz": 0.196, "highest_NQR_line_MHz": 0.147}, "H5": {"Vzz_1e21_V_per_m2": 2.68, "asymmetry": 0.02, "isotope": "2H", "quadrupole_coupling_size_MHz": 0.186, "highest_NQR_line_MHz": 0.14}, "H6": {"Vzz_1e21_V_per_m2": 2.7, "asymmetry": 0.05, "isotope": "2H", "quadrupole_coupling_size_MHz": 0.186, "highest_NQR_line_MHz": 0.142}, "H7": {"Vzz_1e21_V_per_m2": 2.78, "asymmetry": 0.03, "isotope": "2H", "quadrupole_coupling_size_MHz": 0.192, "highest_NQR_line_MHz": 0.145}, "O1": {"Vzz_1e21_V_per_m2": -16.0, "asymmetry": 0.13, "isotope": "17O", "quadrupole_coupling_size_MHz": 9.93, "highest_NQR_line_MHz": 2.97}, "O2": {"Vzz_1e21_V_per_m2": -17.1, "asymmetry": 0.17, "isotope": "17O", "quadrupole_coupling_size_MHz": 10.6, "highest_NQR_line_MHz": 3.16}, "O3": {"Vzz_1e21_V_per_m2": -16.3, "asymmetry": 0.11, "isotope": "17O", "quadrupole_coupling_size_MHz": 10.1, "highest_NQR_line_MHz": 3.02}, "N": {"Vzz_1e21_V_per_m2": -6.55, "asymmetry": 0.04, "isotope": "14N", "quadrupole_coupling_size_MHz": 3.24, "highest_NQR_line_MHz": 2.46}, "S": {"Vzz_1e21_V_per_m2": 18.3, "asymmetry": 0.5, "isotope": "33S", "quadrupole_coupling_size_MHz": 30.7, "highest_NQR_line_MHz": 16.0}, "Br1": {"Vzz_1e21_V_per_m2": 84.2, "asymmetry": 0.12, "Vzz_axis": "towards a neighbouring C", "isotope": "79Br", "quadrupole_coupling_size_MHz": 628, "highest_NQR_line_MHz": 315}, "Br2": {"Vzz_1e21_V_per_m2": 83.9, "asymmetry": 0.11, "Vzz_axis": "towards a neighbouring C", "isotope": "79Br", "quadrupole_coupling_size_MHz": 626, "highest_NQR_line_MHz": 314}}}, "ground_state": {"method": "r²SCAN+rVV10", "program": "dft", "energy_above_hull_meV_per_atom": 297, "magnetic_order": "none"}, "notes_on_the_results": {"notes": ["By Löwdin's projections, Br1's p orbital along the axis of Vzz holds 1.11 electrons, and the two across it 1.92 each on average; Br2's p orbital along the axis of Vzz holds 1.11 electrons, and the two across it 1.92 each on average. These counts move charge from anions to cations, so they compare only between sites with like neighbours, and to about 0.03 electron. In our tests such counts followed large changes of a gradient, but not always those of about 10%.", "Where the asymmetry is near 1, Vzz's sign and axis say little.", "The remaining notes are on the crystal's structure and ground state.", "Its volume ends 7% smaller than in the measured structure from which it began. The calculation leaves out thermal and zero-point expansion."]}, "run_times": {"this_property": ["r²SCAN+rVV10 single point with electric field gradients (48 atoms, 70 k-points): 33 s on 16 vCPUs (AMD EPYC).", "r²SCAN+rVV10 single point (48 atoms, 70 k-points): 45 s on 16 vCPUs (AMD EPYC).", "Together these used 21 vCPU-minutes."]}}